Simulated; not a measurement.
{"formula": "Y2CuS4", "space_group": "P2_1/m", "property": "Bader charges", "method": {"name": "r²SCAN, with Bader's analysis of the density", "program": "our DFT code", "known_error": "In our tests on over 100 crystals, our DFT code's and VASP's mean charges of an element differed by 0.01 e in the median, and by about 0.3 e at most, in perchlorates, where our DFT code's match a calculation with all the electrons."}, "notes": ["Sites are numbered by element in the order of the structure's list, and are given only where an element's atoms differ by 0.05 e or more.", "A Bader charge is not an oxidation state: in a salt it's usually smaller, and in an alloy it also counts how the atoms share the space.", "Our own script averages the atoms' charges, and gives any maximum of the density on a bond between two like atoms of a non-metal or metalloid to those atoms.", "Electrons between the atoms, as in an electride, count as an atom's unless the density has a maximum there."], "structure": {"cell": {"a": 6.629, "b": 5.605, "c": 7.728, "beta": 106.95}, "sites": [["Y", "2e", 0.2325, 0.25, 0.4347], ["Y", "2e", 0.2382, 0.25, 0.9328], ["Cu", "2e", 0.7509, 0.25, 0.8133], ["S", "2e", 0.9329, 0.25, 0.6084], ["S", "2e", 0.9333, 0.25, 0.1086], ["S", "4f", 0.4852, 0.5123, 0.7444]], "relaxed_in": "r²SCAN", "starting_structure": "a calculated one from the Alexandria database"}, "values": {"mean_charges_e": {"Y": 2.03, "Cu": 0.48, "S": -1.13}, "charges_of_unlike_sites_e": {"S1": -1.25, "S2": -1.26, "S3": -1.01}, "mean_basin_volumes_Å3": {"Y": 14.4, "Cu": 11.7, "S": 24.2}}, "ground_state": {"method": "r²SCAN", "program": "our DFT code", "energy_above_hull_meV_per_atom": 92, "magnetic_order": "none"}, "notes_on_the_results": {"notes": ["The remaining notes are on the crystal's structure and ground state.", "Another structure of this formula, one built by analogy with a form of La₂CuS₄, in space group P2_1/c, lies 32 meV per atom below the crystal."]}, "run_times": {"this_property": ["Our DFT code, r²SCAN single point with Bader charges (14 atoms, 336 k-points): 14 s on 16 vCPUs (AMD EPYC)."]}}